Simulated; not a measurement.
{"formula": "BeSeO3", "space_group": "Pbca", "property": "relaxed structure and formation energy", "method": {"name": "r²SCAN", "program": "dft", "known_error": "On oxides and halides in our tests, it missed measured formation enthalpies by 0.07 eV per atom and volumes by 1% on average. Its competing phases and elements may have used any of our builds. Put on one zero, their energies agreed within 0.13 meV per atom in nine of ten, but about one magnetic run in fifty ended in another state."}, "notes": ["A learned potential took the relaxation's first steps, and DFT finished it. No distortion of lower symmetry was looked for, except any that an order of spins or orbitals brings, so the crystal may be unstable against one.", "The hull is built from a list of measured and predicted phases of these elements, in the same method. Most of those were relaxed by a learned potential and then loosely by DFT, which in a few left the potential's cell as it was.", "A label such as O1 counts that element's sites, in the structure's order.", "The formation energy is relative to hcp Be, trigonal Se and O₂ molecules.", "Our list of phases has no other structure of this formula, so none was compared.", "The gap in r²SCAN is typically 20 to 30% too narrow, by our tests."], "structure": {"cell": {"a": 6.825, "b": 6.922, "c": 10.215}, "sites": [["Be", "8c", 0.0888, 0.0808, 0.0862], ["Se", "8c", 0.0315, 0.1387, 0.3566], ["O", "8c", 0.0154, 0.7063, 0.3001], ["O", "8c", 0.02, 0.1373, 0.9353], ["O", "8c", 0.1827, 0.5427, 0.0964]], "relaxed_in": "r²SCAN", "before_relaxation": {"source": "a guess, made by putting other elements into another crystal's structure, and relaxing or resizing it with learned potentials", "space_group": "Pbca", "cell": {"a": 6.863, "b": 6.896, "c": 10.219}, "sites": [["Be", "8c", 0.088, 0.0819, 0.0861], ["Se", "8c", 0.0296, 0.1389, 0.3557], ["O", "8c", 0.0174, 0.7085, 0.3006], ["O", "8c", 0.0199, 0.1359, 0.9346], ["O", "8c", 0.1846, 0.5445, 0.0967]]}}, "values": {"formation_energy_eV_per_atom": -1.633, "energy_above_hull_meV_per_atom": 0, "cohesive_energy_eV_per_atom": 4.6, "band_gap_eV": 5.09, "gap_is_direct": false, "least_direct_gap_eV": 5.11, "density_g_per_cm3": 3.74, "volume_Å3_per_atom": 12.06, "magnetic_order": "none", "dimensions_of_bonding": 3, "is_polar": false, "nearest_neighbours_Å": {"Be–O": 1.59, "Se–O": 1.68}, "neighbours": {"Be": "4 O at 1.59 to 1.70 Å [BeO₄, with angles of 88 to 118°]", "Se": "3 O (1 at 1.68, 1 at 1.70 and 1 at 1.75 Å) [SeO₃ trigonal pyramid]", "O1": "1 Be at 1.62 Å and 1 Se at 1.70 Å", "O2": "2 Be at 1.66 and 1.70 Å and 1 Se at 1.75 Å", "O3": "1 Be at 1.59 Å and 1 Se at 1.68 Å"}, "shortest_distances_of_other_pairs_Å": {"Be–Be": 2.41}, "lowest_mixture_of_other_formulas": [{"formula": "BeSe2O5", "space_group": "P-1", "share_of_atoms": 0.8, "formation_energy_eV_per_atom": -1.293, "structure_is_by_analogy": true}, {"formula": "BeO", "space_group": "P6_3mc", "share_of_atoms": 0.2, "formation_energy_eV_per_atom": -2.978, "structure_is_from": "the Materials Project"}], "energy_above_that_mixture_meV_per_atom": -3}, "notes_on_the_results": {"notes": ["Through its 4 O, Be shares an edge with 1 Be, and corners with 4 Se. Through its 3 O, Se shares corners with 4 Be.", "The relaxed crystal is itself among the listed phases, one built by analogy with a form of ZnSeO₃.", "No moments survive from a start with parallel spins.", "The band gap is indirect, from a point near k = (0.44, 0.42, 0) to Γ. The least direct gap lies at Γ. Here k is in the reciprocal axes of the conventional cell."]}, "run_times": {"relaxation_and_ground_state": ["The learned potential PET-MAD, first guess at the structure, which DFT may not use (40 atoms): 11 s on 4 vCPUs (Intel Xeon).", "r²SCAN single point, 2 runs (40 atoms): 7 s (24 k-points, spin-polarised) and 27 s (90 k-points) on 16 vCPUs.", "r²SCAN relaxation (40 atoms, 24 k-points, 7 steps): 31 s on 16 vCPUs (Intel Xeon).", "r²SCAN single point with band energies, 3 runs (40 atoms, 24 k-points): from 6 s (bands at 18 k-points) to 33 s (bands at 45 k-points) on 16 vCPUs, summing to 52 s.", "Together these used 32 vCPU-minutes."]}}